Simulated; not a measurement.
{"formula": "Au6InAl3", "space_group": "P2_1/m", "property": "plasma frequency and Fermi velocity", "method": {"name": "r²SCAN", "program": "The DFT code and BoltzTraP2 26.3.1", "known_error": "In our tests on 28 metals, its plasma frequencies missed the measured ones by 13% in the median and were mostly too high, most of all in the magnets Fe and FeSn, at 1.7 and 2.6 times the measured."}, "notes": ["BoltzTraP2 interpolated the bands from 9129 irreducible k-points. The sums over the Fermi surface are at 300 K, without spin–orbit coupling. The plasma frequency is Drude's, unscreened. All electrons are taken to have one mean free path λ, which isn't calculated. Correlations that make electrons heavier are left out."], "structure": {"cell": {"a": 9.022, "b": 3.7, "c": 11.318, "beta": 102.08}, "sites": [["Au", "2e", 0.0562, 0.25, 0.4147], ["Au", "2e", 0.1008, 0.25, 0.9582], ["Au", "2e", 0.3855, 0.25, 0.5104], ["Au", "2e", 0.655, 0.25, 0.9146], ["Au", "2e", 0.7605, 0.25, 0.697], ["Au", "2e", 0.7836, 0.25, 0.2137], ["In", "2e", 0.4887, 0.25, 0.2735], ["Al", "2e", 0.0705, 0.25, 0.1834], ["Al", "2e", 0.3786, 0.25, 0.9245], ["Al", "2e", 0.7869, 0.25, 0.4414]], "relaxed_in": "r²SCAN", "starting_structure": "a calculated one from the Alexandria database"}, "values": {"plasma_frequency_eV": 5.04, "rms_fermi_velocity_1e5_m_per_s": 7.83, "resistivity_times_mean_free_path_1e-16_ohm_m2": 16.2, "lowest_plasma_frequency_eV": 4.08, "highest_plasma_frequency_eV": 5.51, "resistivity_times_mean_free_path_along_best_axis_1e-16_ohm_m2": 14.0, "resistivity_times_mean_free_path_along_worst_axis_1e-16_ohm_m2": 22.9}, "ground_state": {"method": "r²SCAN", "program": "dft", "energy_above_hull_meV_per_atom": 61, "magnetic_order": "none"}, "notes_on_the_results": {"notes": ["The plasma frequency is 5.51 eV at 8° from [101], 5.42 along b and 4.08 at 5° from [10−1], with a root mean square of 5.04. On their own k-mesh, these sums have 0.29 states per eV and atom at the Fermi level.", "The resistivity times λ is 14.0 × 10⁻¹⁶ Ω m² at 8° from [101], 14.3 along b and 22.9 at 5° from [10−1], with a harmonic mean of 16.2."]}, "run_times": {"this_property": ["r²SCAN single point with band energies, 27 runs (20 atoms, 120 k-points): from 10 s (bands at 61 k-points) to 3.8 min (bands at 761 k-points) on 16 vCPUs, summing to 36 min.", "BoltzTraP2, band interpolation and Boltzmann transport, 4 runs (20 atoms): from 7 s (8 bands, 61 irreducible k-points) to 13 s (9 bands, 1,138 irreducible k-points) on 4 vCPUs (AMD EPYC), summing to 37 s.", "BoltzTraP2, band interpolation and Boltzmann transport, 2 runs (20 atoms, 9 bands): 28 s (3,258 irreducible k-points) and 4.1 min (9,129 irreducible k-points) on 32 vCPUs (AMD EPYC).", "Together these used 12 vCPU-hours."]}}